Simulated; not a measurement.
{"formula": "LaTc2Al2B", "space_group": "P4/mmm", "property": "electric field gradients and quadrupole couplings", "method": {"name": "r²SCAN", "program": "dft", "known_error": "In our tests on 74 crystals, none a known magnet or with a U, 83 quadrupole couplings lay typically 10% from the measured ones, but small ones can be far off, and in four salts with nearly degenerate d orbitals Fe's Mössbauer splittings were mostly 1.6 to 3 times too large."}, "notes": ["The gradients are for atoms at rest. Vzz is the tensor's principal value of largest size. A coupling is the size of eQVzz/h, for the isotope's tabulated quadrupole moment Q (Stone, IAEA, INDC(NDS)-0833, 2021).", "The gradients are those of the magnetic state, whose order, uneven filling of the orbitals or slight distortion can give a site a gradient or an asymmetry that the structure's symmetry forbids. Where it makes a site's atoms differ, the largest is given. An NQR line leaves out the hyperfine field of that order, which would split it."], "caution": "Some of these results are doubtful; see the notes after them.", "structure": {"cell": {"a": 4.275, "c": 5.696}, "sites": [["La", "1a", 0, 0, 0], ["Tc", "2e", 0, 0.5, 0.5], ["Al", "2h", 0.5, 0.5, 0.2471], ["B", "1b", 0, 0, 0.5]], "relaxed_in": "r²SCAN", "starting_structure": "a calculated one from the Alexandria database"}, "values": {"sites": {"La": {"Vzz_1e21_V_per_m2": -15.4, "asymmetry": 0.0, "isotope": "139La", "quadrupole_coupling_size_MHz": 76.9, "highest_NQR_line_MHz": 16.5}, "Tc": {"Vzz_1e21_V_per_m2": 17.8, "asymmetry": 0.37, "isotope": "99Tc", "quadrupole_coupling_size_MHz": 55.5, "highest_NQR_line_MHz": 9.14}, "Al": {"Vzz_1e21_V_per_m2": -0.03}, "B": {"Vzz_1e21_V_per_m2": 1.65, "asymmetry": 0.0, "isotope": "11B", "quadrupole_coupling_size_MHz": 1.62, "highest_NQR_line_MHz": 0.81}}}, "ground_state": {"method": "r²SCAN", "program": "dft", "energy_above_hull_meV_per_atom": 1, "magnetic_order": "ferromagnetic", "kind_of_order_is_decided_in_this_method": false}, "notes_on_the_results": {"notes": ["By Löwdin's projections, Al's p orbital along the axis of Vzz holds 0.75 electrons, and the two across it 0.74 each on average. These counts move charge from anions to cations, so they compare only between sites with like neighbours, and to about 0.03 electron. In our tests an imbalance of under 0.2 electron followed the gradient poorly.", "At La, Tc and B, a coarser mesh of k-points may change the gradient by up to a quarter, or by 0.04 × 10²¹ V/m² where it is small.", "At Al the asymmetry comes out as 0.00, with Vzz along c (towards a neighbouring Al), and 27Al's coupling and highest NQR line as 0.114 and 0.034 MHz. Only Vzz is given as a value, and it shows only that the gradient is near zero, since in a metal so small a one may be mostly the k-mesh's noise.", "The remaining notes are on the crystal's structure and ground state.", "The magnetic order is undecided, since the lowest states are too close to rank with confidence. DFT often gives a metal weak moments that the real one lacks, so this one's may not be real."]}, "run_times": {"this_property": ["r²SCAN single point with electric field gradients, 2 runs (6 atoms, spin-polarised): 70 s (3,872 k-points) and 74 s (1,792 k-points) on 16 vCPUs (Intel Xeon).", "r²SCAN single point (6 atoms, 768 k-points, spin-polarised): 73 s on 4 vCPUs (Intel Xeon).", "Together these used 43 vCPU-minutes."]}}